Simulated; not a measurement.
{"formula": "NaSi3BO8", "space_group": "P-1", "property": "relaxed structure and ground state", "method": {"name": "BEEF-vdW", "program": "VASP 6.6.1", "in_general": "The crystal is relaxed with density functional theory in VASP, a plane-wave PAW code, using BEEF-vdW, a nonlocal van der Waals functional that was trained on molecules, solids and surfaces, with spin. DFT starts from a learned potential's guess (PET-MAD or PET-OMat) where that lies near the starting structure, and from the starting structure too where the guess goes far. A few collinear magnetic orders are tried wherever a moment survives, and the relaxation keeps the starting symmetry unless such an order lowers it. All this is at 0 K, for perfectly ordered crystals, without zero-point energy, spin–orbit coupling or a Hubbard U. VASP gives the energies, forces and stresses, and our own optimiser moves the atoms and the cell, with the stress corrected for the finite cutoff."}, "structure": {"cell": {"a": 6.886, "b": 7.282, "c": 7.52, "alpha": 115.29, "beta": 100.83, "gamma": 106.62}, "sites": [["Na", "2i", 0.1309, 0.263, 0.2503], ["Si", "2i", 0.2104, 0.8181, 0.1974], ["Si", "2i", 0.3234, 0.8062, 0.6008], ["Si", "2i", 0.3564, 0.5531, 0.8221], ["B", "2i", 0.223, 0.1766, 0.8502], ["O", "2i", 0.0046, 0.1438, 0.87], ["O", "2i", 0.2101, 0.7097, 0.3488], ["O", "2i", 0.2141, 0.9473, 0.7437], ["O", "2i", 0.2358, 0.6574, 0.9822], ["O", "2i", 0.2733, 0.2879, 0.7328], ["O", "2i", 0.2782, 0.5771, 0.6129], ["O", "2i", 0.3817, 0.3082, 0.0712], ["O", "2i", 0.4146, 0.0633, 0.3257]], "relaxed_in": "BEEF-vdW", "starting_structure": "a measured one from the Crystallography Open Database", "before_relaxation": {"space_group": "P-1", "cell": {"a": 6.808, "b": 7.206, "c": 7.439, "alpha": 115.3, "beta": 100.71, "gamma": 106.94}, "sites": [["Na", "2i", 0.133, 0.2657, 0.2507], ["Si", "2i", 0.2097, 0.8155, 0.1962], ["Si", "2i", 0.3203, 0.8046, 0.601], ["Si", "2i", 0.3544, 0.5492, 0.8202], ["B", "2i", 0.2215, 0.1737, 0.8505], ["O", "2i", 0.0037, 0.144, 0.8714], ["O", "2i", 0.206, 0.7088, 0.3492], ["O", "2i", 0.2116, 0.9438, 0.746], ["O", "2i", 0.2336, 0.651, 0.9812], ["O", "2i", 0.2733, 0.2833, 0.7303], ["O", "2i", 0.2757, 0.5744, 0.6118], ["O", "2i", 0.3829, 0.309, 0.0718], ["O", "2i", 0.4171, 0.0601, 0.3241]]}}, "values": {"volume_Å3_per_atom": 11.73, "density_g_per_cm3": 2.68, "formation_energy_eV_per_atom": -2.639, "band_gap_eV": 5.34, "least_direct_gap_eV": 5.44, "magnetic_order": "none"}, "measured": ["Measured at an unlisted temperature: a = 6.808 Å, b = 7.206 Å, c = 7.439 Å, α = 115.30°, β = 100.71° and γ = 106.94° (Fleet, American Mineralogist 77, 76, 1992; COD 9001401). The relaxed volume is 3.5% larger. In the measured cell, the relaxed fractional coordinates put every atom within 0.05 Å of its measured place."], "notes_on_the_results": {"notes": ["Relaxed NaSi₃BO₈: space group P-1, 26 atoms in the primitive cell, 11.73 Å³ per atom, 2.68 g/cm³", "Neighbours: Na has 8 O (5 at 2.42 to 2.51 and 3 at 2.86 to 3.13 Å) [2 more O at 3.49 to 3.51 Å]. Si1, Si2 and Si3 have 4 O at 1.61 to 1.66 Å [SiO₄ tetrahedron, angles 103 to 115°]. B has 4 O (1 at 1.46, 2 at 1.49 and 1 at 1.50 Å). O1 has 1 B at 1.50 Å, 1 Si at 1.61 Å (B–O–Si 143°) and 2 Na at 2.49 and 2.51 Å. O2, O4 and O8 have 2 Si at 1.62 to 1.64 Å (135 to 159° apart) and 1 Na at 2.86 to 3.13 Å. O3 and O7 have 1 B at 1.49 Å, 1 Si at 1.61 to 1.62 Å (B–O–Si 134 to 141°) and 1 Na at 2.42 to 2.45 Å. O5 has 1 B at 1.46 Å and 1 Si at 1.62 Å (B–O–Si 126°). O6 has 2 Si at 1.65 and 1.66 Å (129° apart) and 1 Na at 2.45 Å. The shortest Si–Si distance is 2.99 Å, Na–B 3.03 Å, Na–Si 3.31 Å and Na–Na 3.64 Å.", "Formation energy: −2.639 eV per atom, from bcc Na (space group Im-3m), Si (space group Fd-3m), α-rhombohedral B (space group R-3m) and O₂ molecules.", "Magnetism: no moments survive from a start with parallel spins.", "Band gap (BEEF-vdW): 5.34 eV, indirect, from the zone-boundary point k = (0.5, −0.5, 0) to Γ. The least direct gap is 5.44 eV, at Γ. Here k is in the reciprocal axes of the conventional cell."]}, "run_times": {"this_calculation": ["The learned potential PET-MAD, first guess at the structure, which DFT may not use (26 atoms): 19 s on 4 vCPUs (Intel Xeon).", "VASP, BEEF-vdW single point, 2 runs (26 atoms): 2.1 min (3×3×3 k-mesh, spin-polarised, light settings) and 2.9 min (80 k-points) on 32 vCPUs (AMD EPYC).", "The learned potential PET-OMat, finite-difference Hessian to precondition DFT's relaxation (26 atoms): 17 s on 4 vCPUs (AMD EPYC).", "VASP, BEEF-vdW relaxation (26 atoms, 3×3×3 k-mesh, 4 steps): 5.5 min on 32 vCPUs (AMD EPYC).", "VASP, BEEF-vdW single point with band energies (26 atoms, 36 k-points, bands at 184 k-points): 6.9 min on 32 vCPUs (AMD EPYC).", "Together these used 9.3 vCPU-hours."]}}